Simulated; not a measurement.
{"film": "amorphous Ta₂O₅", "gas": "NH₃", "bond": "Ta–O", "reaction": "Ta–O + NH₃ → Ta–NH₂ + H–O", "method": "Plane-wave PAW DFT in VASP 6.6.1, at Γ, in fixed periodic cells with one molecule and no spin. The learned potential PET-MAD, with D3(BJ), proposed paths from each bond's roomiest sides, chose the bonds that DFT repeats, and chose the optimiser's steps. r²SCAN+rVV10 converged every minimum and saddle on its own forces at 400 eV, and relaxed down both sides of each saddle. Vibrations, and the energies that an outcome or a doubt quotes, are also at those settings. The other energies are single points at those structures, at 600 eV and with harder PAW datasets for most non-metals, in r²SCAN+rVV10, r²SCAN, rev-vdW-DF2 and PBE0-D3(BJ), of which the last three may prefer other structures. The top and the products were also tried as a triplet and with opposed spins, in r²SCAN+rVV10.", "cells": "The film is modelled by 6 periodic cells, with no surface, which were chosen from 8 for a low energy and a wide gap. First the learned potential PET-MAD-S 1.6 quenched them from the melt at a median of about 70 K/ps, with springs to keep hot anions from pairing. r²SCAN, in an earlier build of our DFT code, then aged each by keeping whichever of over 100 local disturbances lowered it, and r²SCAN+rVV10 relaxed it to zero stress. This record uses 3 of them, with their atoms relaxed again in VASP.", "atoms_in_a_cell": {"O": 75, "Ta": 30}, "check_against_measurements": "These reactions missed our check against the literature, which is thin, and covers only H₂O and H₂ at Si–O, Ge–O, Si–Si and Si–N. With zero-point energies, r²SCAN+rVV10's lowest energies of reaction were 0.5 to 1.6 eV under four measured enthalpies, in silica, a sodium silicate and amorphous silicon, with one sign right. That mean error of 1.1 eV, or 530% of their size, misses both our first mark of 35% and the looser 0.3 eV that replaced it. Looking afterwards, we found each measured value between our lowest and typical ones, so these quickly made cells' most strained bonds are probably weaker than those that such measurements see. Only two of three measured orders were right, as H₂ came out harder to free from silicon than from its nitride. Two barriers met their mark of 25% on average, which says little: H₂'s release from silicon was 36% too high, and SiO₂'s typical barrier for H₂O matched a value that a model only extrapolates from the growth of cracks.", "known_errors": "In 14 such reactions of small molecules, all four functionals put the top too low against CCSD(T), by 0.16 to 0.23 eV on average (12 to 18%). So their agreement doesn't bound the error, and a rate may be 10³ to 10⁴ times too high at 25 °C, though tunnelling would raise the true one. Their energies of reaction were 0.03 to 0.05 eV off (4 to 8%). At 26 bonds in films, none of them a sulphide or selenide, our second DFT code agreed in r²SCAN+rVV10 to about 0.01 eV (1 to 2%). So did a 2×2×2 mesh, but for In₂O₃ and silicon's Si–Si, where it was 0.05 to 0.08 eV higher (3 to 13%). The search can miss the molecule's lowest pose near a bond, which leaves a barrier too low. The rest is by the learned potential. In a cell twice as wide, tops moved by 0.05 eV on average (3%) and products by 0.08 eV (13%), mostly down. The choice of random bonds leaves a typical value unsure by about 0.2 eV (11% of a top, and 27% of an energy of reaction), and a lowest value depends on these cells' few most strained bonds. The search is less sure in a film with a metal. In three of six such cases, twice the effort found a top or products 0.3 to 0.4 eV lower (about half the lowest values' mean size). It moved medians by up to 0.4 eV (45% of their mean size) for H₂O, and by up to 1.9 eV (160%) for HBr in Al₂O₃, so a large molecule's typical values in a dense film mean little.", "definitions": "The molecule H–Y splits across one of the film's bonds M–X, to give M–Y and X–H. Here M is Ta, X is O, and Y is the molecule's N. At a metal, Y usually ends among several cations, of which M is only one and needn't be the nearest, so a film's different bonds can give much the same products. Energies over the free gas include the strain of making room in a cell of fixed volume, which a surface would spare, and which can outweigh the bonds' own energies in a dense film or for a large molecule. The molecule reacts alone, inside the film. A second molecule, a surface, a charge or a radical can lower the barrier greatly. Other reactions, as where H goes to an atom that isn't bonded to M, weren't searched, and may be easier or end lower. These products too may lie lower once they have moved further apart. The top is the path's highest saddle, and the barrier counts from the lowest minimum found before it, which is usually the intact molecule near the bond or bound to M. Its way through the film to that minimum isn't included, and may be the slower step. The potential also proposed other forms of the molecule and of the products near the path's two ends, and the ways between those and the path weren't followed. The energy of reaction is that of the products' lowest form found. Where the film relaxed lower once the gas was taken away, energies count from that. Rates are for one bond, by harmonic transition-state theory, with no tunnelling or back reaction. Only the molecule, M, X and X's own H vibrate, none more softly than 60 cm⁻¹. A prefactor goes with the barrier as given, and so holds the zero-point term. The rate at 1 bar is the rate once there times the chance that a molecule is there, in equilibrium with an ideal gas, and free energies have each gas at 1 bar. The film needn't last at these temperatures.", "search": "The cells have 522 such bonds. The potential searched 24 at random, and 24 more whose tops or products were their cell's lowest in a quicker look at the rest. At the random ones it found a saddle at 21 and products that didn't last at 3. Those counts aren't DFT's. At each bond with a barrier the potential then tried eight more poses of the intact molecule, and any in which the film had moved far or settled was passed over. DFT relaxed the lowest if it looked likely to add at least 0.08 eV and a tenth to the barrier, beyond any lasting change of the film at the path's start. ", "summary_eV": {"the lowest top over the free gas": {"r²SCAN+rVV10": -0.05, "r²SCAN": 0.27, "rev-vdW-DF2": 0.17, "PBE0-D3(BJ)": -0.02, "note": "M and X stay bonded. With the gas taken from the path's start, the film relaxes to a form 0.22 eV over its first, so energies over the bare film may be too high by as much, and the barrier off by as much. The path's own end is only 0.01 eV under its top, so the way on to the products' lowest form may pass higher."}, "the barrier at the bond with the lowest top": {"r²SCAN+rVV10": 0.74, "r²SCAN": 0.75, "rev-vdW-DF2": 0.68, "PBE0-D3(BJ)": 0.82, "note": "M and X stay bonded. With the gas taken from the path's start, the film relaxes to a form 0.22 eV over its first, so energies over the bare film may be too high by as much, and the barrier off by as much. The path's own end is only 0.01 eV under its top, so the way on to the products' lowest form may pass higher."}, "the lowest energy of reaction": {"r²SCAN+rVV10": -0.66, "r²SCAN": -0.34, "rev-vdW-DF2": -0.39, "PBE0-D3(BJ)": -0.68, "note": "M and X stay bonded."}, "a typical top over the free gas": {"r²SCAN+rVV10": 1.67, "r²SCAN": 1.99, "rev-vdW-DF2": 1.83, "PBE0-D3(BJ)": 1.64, "note": "It's over 3 bonds. M and X stay bonded at 3 of them. A doubt at one of them: The path's stretches weren't all joined by saddles' own descents, so it may have a further hump. A doubt at one of them: The path's own end is only 0.06 eV under its top, so the way on to the products' lowest form may pass higher."}, "a typical barrier": {"note": "None is given at a metal, where it would mostly measure dragging a bound molecule from another cation to a crowded bond."}, "a typical energy of reaction": {"r²SCAN+rVV10": 1.1, "r²SCAN": 1.43, "rev-vdW-DF2": 1.27, "PBE0-D3(BJ)": 1.1, "note": "It's over 3 bonds. M and X stay bonded at 3 of them."}}, "methods_agree_on": {"the sign of the lowest energy of reaction": true, "the sign of a typical energy of reaction": true, "the order of the bonds' tops": false, "the order of their energies of reaction": true}, "bonds": [{"cell": 1, "atoms_M_and_X": [104, 43], "chosen_for": "being typical", "outcome": "The path has one saddle. The barrier counts from another minimum of the molecule's, which lies 0.06 eV under the path's start. With the rest of the film held, the reacting atoms have no unstable vibration at the top, so their softest stands in for it, and any rate is rougher. M and X stay bonded in the products.", "over_the_free_gas_and_the_bare_film_eV": {"before the top": {"r²SCAN+rVV10": 0.13, "r²SCAN": 0.44, "rev-vdW-DF2": 0.36, "PBE0-D3(BJ)": -0.01}, "top": {"r²SCAN+rVV10": 1.57, "r²SCAN": 1.89, "rev-vdW-DF2": 1.74, "PBE0-D3(BJ)": 1.5}, "products": {"r²SCAN+rVV10": 1.08, "r²SCAN": 1.42, "rev-vdW-DF2": 1.26, "PBE0-D3(BJ)": 1.03}}, "barrier_eV": {"r²SCAN+rVV10": 1.44, "r²SCAN": 1.45, "rev-vdW-DF2": 1.38, "PBE0-D3(BJ)": 1.51}, "r²SCAN+rVV10": {"zero-point_energies_to_add_eV": {"before the top": 0.16, "top": 0.08, "products": 0.13}, "bare_film": {"M's_neighbours_Å": "O 1.87, O 1.87, O 1.93, O 2.05, O 2.13, O 2.31", "X's_neighbours_Å": "Ta 2.01, Ta 2.13, Ta 2.15", "angles_at_X_from_M_degrees": [98, 147], "distances_Å": {"M–X": 2.13}, "Bader_charges": {"M": 2.93, "X": -1.28}, "gap_at_Γ_eV": {"r²SCAN+rVV10": 3.7, "PBE0-D3(BJ)": 5.52}}, "before the top": {"distances_Å": {"M–X": 2.13, "M–Y": 2.12, "Y–H": 1.03, "X–H": 3.15}, "Bader_charges": {"M": 2.94, "X": -1.28, "Y": -1.37, "H": 0.5}, "Y's_neighbours_Å": "H 1.02, H 1.03, H 1.04, Ta 2.12", "gap_at_Γ_eV": {"r²SCAN+rVV10": 3.63, "PBE0-D3(BJ)": 5.45}}, "top": {"distances_Å": {"M–X": 2.54, "M–Y": 1.99, "Y–H": 1.69, "X–H": 1.04}, "Bader_charges": {"M": 2.88, "X": -1.32, "Y": -1.32, "H": 0.62}, "gap_at_Γ_eV": {"r²SCAN+rVV10": 3.01, "PBE0-D3(BJ)": 4.69}}, "products": {"distances_Å": {"M–X": 2.34, "M–Y": 2.15, "Y–H": 3.19, "X–H": 1.01}, "Bader_charges": {"M": 2.9, "X": -1.34, "Y": -1.36, "H": 0.65}, "Y's_neighbours_Å": "H 1.02, H 1.03, Ta 2.15, Ta 2.25", "other_bonds_changed": {"made": {"Ta–N(Y)": 1}, "parted": {"O–Ta(M)": 1}}, "gap_at_Γ_eV": {"r²SCAN+rVV10": 3.76, "PBE0-D3(BJ)": 5.54}}, "atoms_about_M_at_the_top_Å": "Ta(M) 0.00 0.00 0.00; O 1.28 -0.10 1.45; O -0.68 -1.83 -0.10; O -0.42 1.74 0.86; N(Y) -1.98 0.18 -0.01; O 0.81 1.24 -1.33; H(H) -1.62 0.04 -1.65; O 1.85 -1.34 -0.65; O(X) -0.92 -0.23 -2.36; H -2.43 1.04 0.26; H -2.63 -0.60 0.01; Ta 0.71 1.03 -3.20; O 1.91 -0.49 -3.10; O -3.27 1.59 -1.69; O -3.47 -2.12 0.10; O 0.35 -2.63 -3.13; O -3.44 1.17 2.17; Ta -1.37 -1.73 -3.65; O -2.22 -2.77 -2.39; O -0.86 2.29 -3.78; O -0.11 -0.18 -4.68; O -3.00 -0.79 -4.12", "rates": {"25 °C": {"log10_prefactor_per_s": 14.0, "log10_rate_once_there_per_s": -10.3, "log10_rate_at_1_bar_per_s": -23.1, "its_range_over_the_methods": [-28.6, -21.9], "free_energy_of_reaction_eV": 1.69}, "400 °C": {"log10_prefactor_per_s": 13.4, "log10_rate_once_there_per_s": 2.6, "log10_rate_at_1_bar_per_s": -8.0, "its_range_over_the_methods": [-10.4, -7.5], "free_energy_of_reaction_eV": 2.36}, "900 °C": {"log10_prefactor_per_s": 13.3, "log10_rate_once_there_per_s": 7.1, "log10_rate_at_1_bar_per_s": -2.7, "its_range_over_the_methods": [-4.1, -2.4], "free_energy_of_reaction_eV": 3.22}}}}, {"cell": 2, "atoms_M_and_X": [94, 70], "chosen_for": "a low top", "outcome": "The path has one saddle. The barrier counts from another minimum of the molecule's, which lies 0.10 eV under the path's start. The molecule rests on another atom than M, and the barrier includes its move from there, where it may split more easily. M and X stay bonded in the products.", "over_the_free_gas_and_the_bare_film_eV": {"before the top": {"r²SCAN+rVV10": -0.53, "r²SCAN": -0.18, "rev-vdW-DF2": -0.44, "PBE0-D3(BJ)": -0.47}, "top": {"r²SCAN+rVV10": 0.13, "r²SCAN": 0.48, "rev-vdW-DF2": 0.45, "PBE0-D3(BJ)": 0.08}, "products": {"r²SCAN+rVV10": -0.08, "r²SCAN": 0.27, "rev-vdW-DF2": 0.15, "PBE0-D3(BJ)": -0.05}}, "barrier_eV": {"r²SCAN+rVV10": 0.67, "r²SCAN": 0.65, "rev-vdW-DF2": 0.89, "PBE0-D3(BJ)": 0.55}, "r²SCAN+rVV10": {"zero-point_energies_to_add_eV": {"before the top": 0.16, "top": 0.06, "products": 0.1}, "top's_imaginary_wavenumber_with_the_rest_of_the_film_held_per_cm": 65, "bare_film": {"M's_neighbours_Å": "O 1.85, O 1.97, O 1.98, O 1.99, O 2.04, O 2.15", "X's_neighbours_Å": "Ta 1.87, Ta 2.04", "angles_at_X_from_M_degrees": [110], "distances_Å": {"M–X": 2.04}, "Bader_charges": {"M": 2.97, "X": -1.12}, "gap_at_Γ_eV": {"r²SCAN+rVV10": 3.69, "PBE0-D3(BJ)": 5.52}}, "before the top": {"distances_Å": {"M–X": 2.04, "M–Y": 4.24, "Y–H": 1.03, "X–H": 3.04}, "Bader_charges": {"M": 2.98, "X": -1.17, "Y": -1.28, "H": 0.42}, "Y's_neighbours_Å": "H 1.02, H 1.03, H 1.04, Ta 2.26", "other_bonds_changed": {"made": {"O–Ta": 1, "Ta–N(Y)": 1}, "parted": {"O–Ta": 1}}, "gap_at_Γ_eV": {"r²SCAN+rVV10": 3.63, "PBE0-D3(BJ)": 5.46}}, "top": {"distances_Å": {"M–X": 2.17, "M–Y": 3.08, "Y–H": 2.03, "X–H": 0.98}, "Bader_charges": {"M": 2.97, "X": -1.26, "Y": -1.32, "H": 0.66}, "other_bonds_changed": {"made": {"Ta–N(Y)": 1}}, "gap_at_Γ_eV": {"r²SCAN+rVV10": 3.05, "PBE0-D3(BJ)": 4.79}}, "products": {"distances_Å": {"M–X": 2.16, "M–Y": 2.45, "Y–H": 2.99, "X–H": 0.97}, "Bader_charges": {"M": 3.0, "X": -1.26, "Y": -1.34, "H": 0.66}, "Y's_neighbours_Å": "H 1.02, H 1.03, Ta 2.16, Ta 2.45", "other_bonds_changed": {"made": {"Ta–N(Y)": 1}}, "gap_at_Γ_eV": {"r²SCAN+rVV10": 3.56, "PBE0-D3(BJ)": 5.31}}, "atoms_about_M_at_the_top_Å": "Ta(M) 0.00 0.00 0.00; O -0.68 1.14 1.30; O 0.92 1.56 -0.69; O 1.76 -0.45 0.74; O -0.43 -0.28 -1.97; O -2.03 -0.54 -0.09; O(X) -0.34 -2.12 0.32; H(H) 0.41 -2.65 0.00; H 1.98 -1.11 -1.56; N(Y) 1.85 -2.09 -1.31; H 2.47 -2.30 -0.55; Ta -2.33 -2.60 0.28; O -2.53 -2.43 -1.60; O -2.51 -2.12 2.28; O 0.29 -2.31 -3.49; O 4.41 -0.87 -0.75; O -0.55 -3.87 2.52; Ta 1.67 -3.42 -2.80; O -1.64 -4.56 0.39; O 0.06 -4.48 -2.06; O 2.62 -4.53 -1.54; O 3.30 -2.87 -3.65", "rates": {"25 °C": {"log10_prefactor_per_s": 14.3, "log10_rate_once_there_per_s": 3.0, "log10_rate_at_1_bar_per_s": 1.6, "its_range_over_the_methods": [-4.2, 2.6], "free_energy_of_reaction_eV": 0.46}, "400 °C": {"log10_prefactor_per_s": 13.8, "log10_rate_once_there_per_s": 8.8, "log10_rate_at_1_bar_per_s": 3.3, "its_range_over_the_methods": [0.8, 3.8], "free_energy_of_reaction_eV": 1.07}, "900 °C": {"log10_prefactor_per_s": 13.7, "log10_rate_once_there_per_s": 10.8, "log10_rate_at_1_bar_per_s": 4.2, "its_range_over_the_methods": [2.7, 4.4], "free_energy_of_reaction_eV": 1.83}}}}, {"cell": 3, "atoms_M_and_X": [81, 67], "chosen_for": "low products", "outcome": "The path has one saddle. M and X stay bonded in the products.", "over_the_free_gas_and_the_bare_film_eV": {"before the top": {"r²SCAN+rVV10": -0.81, "r²SCAN": -0.49, "rev-vdW-DF2": -0.58, "PBE0-D3(BJ)": -0.8}, "top": {"r²SCAN+rVV10": 0.9, "r²SCAN": 1.22, "rev-vdW-DF2": 1.11, "PBE0-D3(BJ)": 0.91}, "products": {"r²SCAN+rVV10": -0.66, "r²SCAN": -0.34, "rev-vdW-DF2": -0.39, "PBE0-D3(BJ)": -0.68}}, "barrier_eV": {"r²SCAN+rVV10": 1.71, "r²SCAN": 1.71, "rev-vdW-DF2": 1.69, "PBE0-D3(BJ)": 1.71}, "r²SCAN+rVV10": {"zero-point_energies_to_add_eV": {"before the top": 0.16, "top": 0.02, "products": 0.12}, "top's_imaginary_wavenumber_with_the_rest_of_the_film_held_per_cm": 248, "bare_film": {"M's_neighbours_Å": "O 1.80, O 1.92, O 1.94, O 1.97, O 2.01", "X's_neighbours_Å": "Ta 1.91, Ta 1.92", "angles_at_X_from_M_degrees": [153], "distances_Å": {"M–X": 1.92}, "Bader_charges": {"M": 2.95, "X": -1.17}, "gap_at_Γ_eV": {"r²SCAN+rVV10": 3.66, "PBE0-D3(BJ)": 5.48}}, "before the top": {"distances_Å": {"M–X": 1.96, "M–Y": 2.21, "Y–H": 1.02, "X–H": 2.64}, "Bader_charges": {"M": 3.0, "X": -1.16, "Y": -1.32, "H": 0.46}, "Y's_neighbours_Å": "H 1.02, H 1.02, H 1.02, Ta 2.21", "gap_at_Γ_eV": {"r²SCAN+rVV10": 3.7, "PBE0-D3(BJ)": 5.52}}, "top": {"distances_Å": {"M–X": 2.28, "M–Y": 2.05, "Y–H": 1.63, "X–H": 1.05}, "Bader_charges": {"M": 2.97, "X": -1.25, "Y": -1.4, "H": 0.6}, "gap_at_Γ_eV": {"r²SCAN+rVV10": 2.62, "PBE0-D3(BJ)": 4.32}}, "products": {"distances_Å": {"M–X": 2.17, "M–Y": 2.32, "Y–H": 2.59, "X–H": 1.01}, "Bader_charges": {"M": 2.97, "X": -1.29, "Y": -1.4, "H": 0.65}, "Y's_neighbours_Å": "H 1.02, H 1.03, Ta 2.16, Ta 2.32", "other_bonds_changed": {"made": {"Ta–N(Y)": 1}, "parted": {"O–Ta": 1}}, "gap_at_Γ_eV": {"r²SCAN+rVV10": 3.66, "PBE0-D3(BJ)": 5.47}}, "atoms_about_M_at_the_top_Å": "Ta(M) 0.00 0.00 0.00; O -1.79 -0.54 0.13; O 0.80 -1.23 1.20; O -0.10 1.40 1.38; O 0.27 -1.08 -1.65; N(Y) -0.31 1.48 -1.38; H(H) 1.27 1.51 -0.99; O(X) 2.02 0.90 -0.56; H -0.36 1.26 -2.37; H -0.65 2.41 -1.18; O 1.07 3.53 -0.48; O -2.87 0.63 -2.41; O 3.15 -0.91 -2.01; Ta 3.59 1.01 -1.71; O -2.66 3.23 -1.54; O 3.11 2.75 -2.13; O 0.86 3.06 -3.56; Ta 1.63 4.19 -2.25; O 4.96 1.00 -0.50", "rates": {"25 °C": {"log10_prefactor_per_s": 15.0, "log10_rate_once_there_per_s": -13.9, "log10_rate_at_1_bar_per_s": -13.9, "its_range_over_the_methods": [-16.0, -13.9], "free_energy_of_reaction_eV": -0.07}, "400 °C": {"log10_prefactor_per_s": 13.8, "log10_rate_once_there_per_s": 1.0, "log10_rate_at_1_bar_per_s": -2.2, "its_range_over_the_methods": [-4.6, -2.2], "free_energy_of_reaction_eV": 0.59}, "900 °C": {"log10_prefactor_per_s": 13.5, "log10_rate_once_there_per_s": 6.1, "log10_rate_at_1_bar_per_s": 0.9, "its_range_over_the_methods": [-0.4, 0.9], "free_energy_of_reaction_eV": 1.44}}}}, {"cell": 3, "atoms_M_and_X": [88, 32], "chosen_for": "being typical", "outcome": "The path has one saddle. The barrier counts from another minimum of the molecule's, which lies 0.83 eV under the path's start. The molecule rests on another atom than M, and the barrier includes its move from there, where it may split more easily. With the rest of the film held, the reacting atoms have no unstable vibration at the top, so their softest stands in for it, and any rate is rougher. The products' lowest form is 0.45 eV under the path's own end. M and X stay bonded in the products.", "over_the_free_gas_and_the_bare_film_eV": {"before the top": {"r²SCAN+rVV10": -0.94, "r²SCAN": -0.61, "rev-vdW-DF2": -0.75, "PBE0-D3(BJ)": -0.85}, "top": {"r²SCAN+rVV10": 1.73, "r²SCAN": 2.06, "rev-vdW-DF2": 1.84, "PBE0-D3(BJ)": 1.76}, "products": {"r²SCAN+rVV10": 0.75, "r²SCAN": 1.1, "rev-vdW-DF2": 0.86, "PBE0-D3(BJ)": 0.89}}, "barrier_eV": {"r²SCAN+rVV10": 2.66, "r²SCAN": 2.67, "rev-vdW-DF2": 2.59, "PBE0-D3(BJ)": 2.61}, "r²SCAN+rVV10": {"zero-point_energies_to_add_eV": {"before the top": 0.15, "top": 0.06, "products": 0.11}, "bare_film": {"M's_neighbours_Å": "O 1.91, O 1.93, O 1.94, O 2.02, O 2.08, O 2.14", "X's_neighbours_Å": "Ta 1.80, Ta 2.02", "angles_at_X_from_M_degrees": [167], "distances_Å": {"M–X": 2.02}, "Bader_charges": {"M": 2.99, "X": -1.13}, "gap_at_Γ_eV": {"r²SCAN+rVV10": 3.66, "PBE0-D3(BJ)": 5.48}}, "before the top": {"distances_Å": {"M–X": 2.01, "M–Y": 3.97, "Y–H": 1.02, "X–H": 4.06}, "Bader_charges": {"M": 2.99, "X": -1.15, "Y": -1.24, "H": 0.45}, "Y's_neighbours_Å": "H 1.02, H 1.02, H 1.03, Ta 2.35", "other_bonds_changed": {"made": {"Ta–N(Y)": 1}}, "gap_at_Γ_eV": {"r²SCAN+rVV10": 3.66, "PBE0-D3(BJ)": 5.47}}, "top": {"distances_Å": {"M–X": 2.18, "M–Y": 2.55, "Y–H": 1.8, "X–H": 1.0}, "Bader_charges": {"M": 2.95, "X": -1.27, "Y": -1.35, "H": 0.65}, "other_bonds_changed": {"made": {"Ta–N(Y)": 1}, "parted": {"O–Ta": 1}}, "gap_at_Γ_eV": {"r²SCAN+rVV10": 3.31, "PBE0-D3(BJ)": 5.05}}, "products": {"distances_Å": {"M–X": 2.24, "M–Y": 2.21, "Y–H": 3.03, "X–H": 0.98}, "Bader_charges": {"M": 2.95, "X": -1.28, "Y": -1.37, "H": 0.67}, "Y's_neighbours_Å": "H 1.02, H 1.03, Ta 2.19, Ta 2.21", "other_bonds_changed": {"made": {"O–Ta": 2, "Ta–N(Y)": 1}, "parted": {"O–Ta": 1}}, "gap_at_Γ_eV": {"r²SCAN+rVV10": 3.58, "PBE0-D3(BJ)": 5.4}}, "atoms_about_M_at_the_top_Å": "Ta(M) 0.00 0.00 0.00; O -0.06 -1.66 0.83; O -1.14 -0.63 -1.44; O 1.67 -0.09 -0.98; O -0.44 0.61 2.01; O(X) -0.55 1.88 -0.94; O 1.46 1.38 0.92; H(H) -1.45 1.75 -0.52; N(Y) -2.41 0.64 0.53; H -2.92 -0.16 0.15; H -2.99 1.45 0.30; Ta -2.32 0.56 2.71; O -2.97 -1.15 2.34; Ta -0.48 3.28 -2.28; O -0.34 2.06 -3.76; O -3.17 2.36 2.18; O -0.87 4.47 -0.72; O -4.36 -1.61 0.24", "rates": {"25 °C": {"log10_prefactor_per_s": 13.9, "log10_rate_once_there_per_s": -31.1, "log10_rate_at_1_bar_per_s": -31.1, "its_range_over_the_methods": [-31.5, -29.9], "free_energy_of_reaction_eV": 1.32}, "400 °C": {"log10_prefactor_per_s": 13.2, "log10_rate_once_there_per_s": -6.8, "log10_rate_at_1_bar_per_s": -8.9, "its_range_over_the_methods": [-11.4, -8.9], "free_energy_of_reaction_eV": 1.97}, "900 °C": {"log10_prefactor_per_s": 13.0, "log10_rate_once_there_per_s": 1.5, "log10_rate_at_1_bar_per_s": -3.1, "its_range_over_the_methods": [-4.5, -3.1], "free_energy_of_reaction_eV": 2.78}}}, "doubts": ["Some of these results are doubtful; see the notes after them."], "notes_on_the_results": {"doubts": ["The path's stretches weren't all joined by saddles' own descents, so it may have a further hump."]}}, {"cell": 3, "atoms_M_and_X": [90, 29], "chosen_for": "a low top", "outcome": "The path has one saddle. With the rest of the film held, the reacting atoms have no unstable vibration at the top, so their softest stands in for it, and any rate is rougher. The products' lowest form is 0.19 eV under the path's own end. M and X stay bonded in the products.", "over_the_free_gas_and_the_bare_film_eV": {"before the top": {"r²SCAN+rVV10": -0.79, "r²SCAN": -0.48, "rev-vdW-DF2": -0.51, "PBE0-D3(BJ)": -0.84}, "top": {"r²SCAN+rVV10": -0.05, "r²SCAN": 0.27, "rev-vdW-DF2": 0.17, "PBE0-D3(BJ)": -0.02}, "products": {"r²SCAN+rVV10": -0.25, "r²SCAN": 0.08, "rev-vdW-DF2": -0.04, "PBE0-D3(BJ)": -0.2}}, "barrier_eV": {"r²SCAN+rVV10": 0.74, "r²SCAN": 0.75, "rev-vdW-DF2": 0.68, "PBE0-D3(BJ)": 0.82}, "r²SCAN+rVV10": {"zero-point_energies_to_add_eV": {"before the top": 0.17, "top": 0.03, "products": 0.12}, "bare_film": {"M's_neighbours_Å": "O 1.89, O 1.92, O 1.99, O 2.02, O 2.04, O 2.14", "X's_neighbours_Å": "Ta 1.83, Ta 2.04", "angles_at_X_from_M_degrees": [159], "distances_Å": {"M–X": 2.04}, "Bader_charges": {"M": 2.99, "X": -1.15}, "gap_at_Γ_eV": {"r²SCAN+rVV10": 3.66, "PBE0-D3(BJ)": 5.48}}, "before the top": {"distances_Å": {"M–X": 2.13, "M–Y": 2.22, "Y–H": 1.02, "X–H": 2.25}, "Bader_charges": {"M": 2.97, "X": -1.13, "Y": -1.33, "H": 0.47}, "Y's_neighbours_Å": "H 1.02, H 1.02, H 1.04, Ta 2.22, Ta 2.79", "other_bonds_changed": {"made": {"O–Ta": 1}, "parted": {"O–Ta(M)": 1}}, "gap_at_Γ_eV": {"r²SCAN+rVV10": 3.78, "PBE0-D3(BJ)": 5.6}}, "top": {"distances_Å": {"M–X": 2.34, "M–Y": 2.26, "Y–H": 1.39, "X–H": 1.1}, "Bader_charges": {"M": 2.92, "X": -1.22, "Y": -1.44, "H": 0.61}, "other_bonds_changed": {"made": {"O–Ta": 2, "Ta–N(Y)": 1}, "parted": {"O–Ta(M)": 1}}, "gap_at_Γ_eV": {"r²SCAN+rVV10": 3.78, "PBE0-D3(BJ)": 5.6}}, "products": {"distances_Å": {"M–X": 2.32, "M–Y": 2.15, "Y–H": 3.28, "X–H": 0.99}, "Bader_charges": {"M": 2.95, "X": -1.27, "Y": -1.4, "H": 0.65}, "Y's_neighbours_Å": "H 1.03, H 1.03, Ta 2.15, Ta 2.30", "other_bonds_changed": {"made": {"O–Ta": 3, "Ta–N(Y)": 1}, "parted": {"O–Ta(M)": 1}}, "gap_at_Γ_eV": {"r²SCAN+rVV10": 3.7, "PBE0-D3(BJ)": 5.51}}, "atoms_about_M_at_the_top_Å": "Ta(M) 0.00 0.00 0.00; O 0.29 1.71 -0.69; O -1.84 -0.33 -0.27; O 1.01 -0.84 -1.40; O -0.41 0.87 1.73; H(H) 0.63 -1.77 1.21; N(Y) 1.61 -0.81 1.36; O(X) -0.33 -2.16 0.84; H 2.43 -0.79 0.75; H 1.74 -0.08 2.07; O 3.21 0.48 -0.55; Ta -0.73 -3.59 2.02; O 3.48 0.97 2.43; O 0.76 -3.07 3.02; O 2.59 -3.46 1.01; Ta 2.70 -2.51 2.74; O -2.11 -2.80 3.06; O -2.23 -4.08 0.67; O 2.49 -1.17 4.13; O 0.42 -4.96 1.14", "rates": {"25 °C": {"log10_prefactor_per_s": 14.9, "log10_rate_once_there_per_s": 2.3, "log10_rate_at_1_bar_per_s": 2.3, "its_range_over_the_methods": [-0.5, 2.3], "free_energy_of_reaction_eV": 0.34}, "400 °C": {"log10_prefactor_per_s": 13.8, "log10_rate_once_there_per_s": 8.2, "log10_rate_at_1_bar_per_s": 4.4, "its_range_over_the_methods": [2.0, 4.4], "free_energy_of_reaction_eV": 1.0}, "900 °C": {"log10_prefactor_per_s": 13.5, "log10_rate_once_there_per_s": 10.3, "log10_rate_at_1_bar_per_s": 4.4, "its_range_over_the_methods": [3.0, 4.4], "free_energy_of_reaction_eV": 1.84}}}, "doubts": ["Some of these results are doubtful; see the notes after them."], "notes_on_the_results": {"doubts": ["With the gas taken from the path's start, the film relaxes to a form 0.22 eV over its first, so energies over the bare film may be too high by as much, and the barrier off by as much.", "The path's own end is only 0.01 eV under its top, so the way on to the products' lowest form may pass higher."]}}, {"cell": 3, "atoms_M_and_X": [91, 52], "chosen_for": "being typical", "outcome": "The path has one saddle. The barrier counts from another minimum of the molecule's, which lies 0.86 eV under the path's start. The molecule rests on another atom than M, and the barrier includes its move from there, where it may split more easily. With the rest of the film held, the reacting atoms have no unstable vibration at the top, so their softest stands in for it, and any rate is rougher. The products' lowest form is 0.18 eV under the path's own end. M and X stay bonded in the products.", "over_the_free_gas_and_the_bare_film_eV": {"before the top": {"r²SCAN+rVV10": 0.08, "r²SCAN": 0.41, "rev-vdW-DF2": 0.29, "PBE0-D3(BJ)": 0.1}, "top": {"r²SCAN+rVV10": 1.71, "r²SCAN": 2.03, "rev-vdW-DF2": 1.91, "PBE0-D3(BJ)": 1.67}, "products": {"r²SCAN+rVV10": 1.46, "r²SCAN": 1.77, "rev-vdW-DF2": 1.68, "PBE0-D3(BJ)": 1.39}}, "barrier_eV": {"r²SCAN+rVV10": 1.64, "r²SCAN": 1.61, "rev-vdW-DF2": 1.62, "PBE0-D3(BJ)": 1.57}, "r²SCAN+rVV10": {"zero-point_energies_to_add_eV": {"before the top": 0.19, "top": 0.05, "products": 0.12}, "bare_film": {"M's_neighbours_Å": "O 1.82, O 1.96, O 2.00, O 2.02, O 2.07, O 2.10", "X's_neighbours_Å": "Ta 2.04, Ta 2.07, Ta 2.08", "angles_at_X_from_M_degrees": [106, 106], "distances_Å": {"M–X": 2.07}, "Bader_charges": {"M": 2.95, "X": -1.24}, "gap_at_Γ_eV": {"r²SCAN+rVV10": 3.66, "PBE0-D3(BJ)": 5.48}}, "before the top": {"distances_Å": {"M–X": 2.04, "M–Y": 3.67, "Y–H": 1.05, "X–H": 2.26}, "Bader_charges": {"M": 2.95, "X": -1.23, "Y": -1.34, "H": 0.51}, "Y's_neighbours_Å": "H 1.02, H 1.02, H 1.05, Ta 2.17", "other_bonds_changed": {"made": {"Ta–N(Y)": 1}}, "gap_at_Γ_eV": {"r²SCAN+rVV10": 3.69, "PBE0-D3(BJ)": 5.5}}, "top": {"distances_Å": {"M–X": 2.2, "M–Y": 2.35, "Y–H": 1.5, "X–H": 1.06}, "Bader_charges": {"M": 2.92, "X": -1.3, "Y": -1.48, "H": 0.6}, "other_bonds_changed": {"made": {"Ta–N(Y)": 1}, "parted": {"O–Ta(M)": 1, "O–Ta": 2}}, "gap_at_Γ_eV": {"r²SCAN+rVV10": 3.73, "PBE0-D3(BJ)": 5.54}}, "products": {"distances_Å": {"M–X": 2.25, "M–Y": 2.18, "Y–H": 3.63, "X–H": 0.98}, "Bader_charges": {"M": 2.92, "X": -1.29, "Y": -1.45, "H": 0.64}, "Y's_neighbours_Å": "H 1.01, H 1.02, Ta 2.18, Ta 2.20", "other_bonds_changed": {"made": {"Ta–N(Y)": 1}, "parted": {"O–Ta(M)": 1, "O–Ta": 2}}, "gap_at_Γ_eV": {"r²SCAN+rVV10": 3.69, "PBE0-D3(BJ)": 5.49}}, "atoms_about_M_at_the_top_Å": "Ta(M) 0.00 0.00 0.00; O -0.07 -1.74 -0.50; O -1.13 0.96 -1.18; O -1.45 -0.25 1.28; O 1.67 0.42 -1.10; O(X) 1.63 0.66 1.33; H(H) 0.95 1.47 1.43; N(Y) -0.34 2.10 1.00; O 0.78 -1.58 2.24; H -0.82 2.07 1.90; H 0.17 2.98 1.05; Ta -1.75 2.71 -0.57; Ta 3.08 1.59 -0.09; Ta 1.61 -0.18 3.39; O -3.18 1.87 0.79; O -0.16 0.46 3.84; O 2.19 3.12 -0.75; O -0.38 3.79 -1.22; O 3.05 2.75 1.55; O 3.35 -0.86 2.82; O 4.59 0.82 1.15; O 0.65 4.38 1.91; O -2.04 4.29 0.94; O -1.18 3.18 3.53", "rates": {"25 °C": {"log10_prefactor_per_s": 15.2, "log10_rate_once_there_per_s": -12.5, "log10_rate_at_1_bar_per_s": -25.1, "its_range_over_the_methods": [-30.3, -24.4], "free_energy_of_reaction_eV": 2.04}, "400 °C": {"log10_prefactor_per_s": 14.1, "log10_rate_once_there_per_s": 1.9, "log10_rate_at_1_bar_per_s": -8.9, "its_range_over_the_methods": [-11.2, -8.5], "free_energy_of_reaction_eV": 2.69}, "900 °C": {"log10_prefactor_per_s": 13.8, "log10_rate_once_there_per_s": 6.8, "log10_rate_at_1_bar_per_s": -3.2, "its_range_over_the_methods": [-4.5, -3.0], "free_energy_of_reaction_eV": 3.49}}}, "doubts": ["Some of these results are doubtful; see the notes after them."], "notes_on_the_results": {"doubts": ["The path's own end is only 0.06 eV under its top, so the way on to the products' lowest form may pass higher."]}}], "run_times": ["r²SCAN+rVV10 relaxation of the film alone, in VASP, 3 runs (105 atoms): 464 to 549 s each on 16 vCPUs (AMD EPYC).", "a search for the reaction's paths with the learned potential PET-MAD and D3(BJ), 3 runs (109 atoms): 6,616 to 7,259 s each on 8 vCPUs (AMD EPYC).", "r²SCAN+rVV10 search for the saddle and its two sides, in VASP, with the learned potential PET-MAD choosing the steps, 6 runs (109 atoms): 2,470 to 8,608 s each on 16 vCPUs (AMD EPYC, Intel Xeon).", "r²SCAN+rVV10 relaxation of the products, in VASP, with the learned potential PET-MAD choosing the steps, 6 runs (109 atoms): 287 to 858 s each on 16 vCPUs (AMD EPYC).", "r²SCAN+rVV10 relaxation of the film once the gas is taken out, in VASP, with the learned potential PET-MAD choosing the steps, 7 runs (105 atoms): 263 to 1,305 s each on 16 vCPUs (AMD EPYC, Intel Xeon).", "a search for the molecule's other poses with the learned potential PET-MAD and D3(BJ), 6 runs (109 atoms): 83 to 146 s each on 4 vCPUs (AMD EPYC).", "single points in r²SCAN+rVV10, then rev-vdW-DF2, then r²SCAN, then PBE0-D3(BJ), in VASP, 22 runs (4 to 109 atoms): 165 to 9,165 s each on 16 vCPUs (AMD EPYC, Intel Xeon).", "r²SCAN+rVV10 vibrations of the reacting atoms, by finite differences, in VASP, 24 runs (105 to 109 atoms): 831 to 4,922 s each on 16 vCPUs (AMD EPYC, Intel Xeon).", "r²SCAN+rVV10 single points with no spin, opposed spins and as a triplet, in VASP, 12 runs (109 atoms): 1,469 to 2,402 s each on 16 vCPUs (AMD EPYC, Intel Xeon).", "r²SCAN+rVV10 relaxation of the intact molecule, in VASP, with the learned potential PET-MAD choosing the steps (109 atoms): 140 s on 16 vCPUs (AMD EPYC).", "r²SCAN+rVV10 relaxation and vibrations of the free gas, in VASP (4 atoms): 650 s on 16 vCPUs (Intel Xeon)."]}